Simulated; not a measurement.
{"formula": "CoAlGe", "space_group": "P4/nmm", "property": "magnetic moments under pressure", "method": {"name": "r²SCAN, from cells of slightly less and more volume with the shape and atoms relaxed, at 0 K", "program": "dft", "known_error": "In our tests of r²SCAN on three strongly magnetic metals, the net moment's fall with pressure was within 12% of the measured one in two of them, but three times too small in YFe₂, and in 29 crystals whose d ln m/d ln V was 1 or more, another meta-GGA found no magnetic order in half, and typically differed by a factor of two in the rest."}, "notes": ["The remaining notes are on the crystal's structure and ground state.", "r²SCAN puts the magnetic metals Cr, Fe and Co too low in energy beside many of their compounds, so one that has been made can seem unstable, most of all where that element is among its competing phases.", "r²SCAN can give a metal moments that are too large, or that the real one lacks, and can choose the wrong order."], "caution": "The crystal's structure or ground state is in some doubt; see the notes after the results.", "values": {"log_moment_slope_with_log_volume": 2.29, "hydrostatic_bulk_modulus_GPa": 130}, "structure": {"origin_choice": 2, "cell": {"a": 3.922, "c": 5.483}, "sites": [["Co", "2a", 0.75, 0.25, 0], ["Al", "2c", 0.25, 0.25, 0.2731], ["Ge", "2c", 0.25, 0.25, 0.7348]], "relaxed_in": "r²SCAN", "starting_structure": "a guess, made by putting other elements into another crystal's structure, and relaxing or resizing it with learned potentials"}, "ground_state": {"method": "r²SCAN", "program": "dft", "energy_above_hull_meV_per_atom": 95, "magnetic_order": "antiferromagnetic", "kind_of_order_is_decided_in_this_method": false}, "notes_on_the_results": {"notes": ["With 2% less and more volume (steps of 0.02 in ln V), and the shape and atoms relaxed, in the same magnetic order, the pressure changes by +2.71 and −2.48 GPa, which is a bulk modulus of 130 GPa. Each 1% of volume changes a by 0.40% and c by 0.20%.", "The integral of the spin density's size, which is 0.27 μB per atom, changes by −4.52% when squeezed and by +4.64% when stretched, so d ln m/d ln V is 2.29.", "The remaining notes are on the crystal's structure and ground state.", "The magnetic order is undecided, since the lowest states are too close to rank with confidence."]}, "run_times": {"this_property": ["r²SCAN relaxation in a fixed cell, 5 runs (12 atoms, 486 k-points, spin-polarised): from 12 s (1 step) to 18 s (3 steps) on 16 vCPUs (AMD EPYC), summing to 76 s."]}}